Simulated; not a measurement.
{"formula": "Hf4C2SbAs", "space_group": "P-6m2", "property": "orbital make-up of the electronic states", "method": {"name": "r²SCAN, with Löwdin's projections of the states", "program": "our DFT code", "known_error": "In our tests on 61 crystals, our DFT code and VASP agreed within 0.05 eV on a centre and 1 point on a share nine times in ten, but another choice of orbitals often changes a share by 10 to 60% of itself, and typically moves a centre by 0.1 eV, or by 0.3 for an early metal's d and 0.7 for a metal's p."}, "notes": ["Our DFT code projects the states on free atoms' orbitals, made orthogonal by Löwdin's method, and our own script averages over energy, so counts and shares are approximate.", "A shell's centre is the mean energy of the middle 80% of its filled states, over all its element's atoms, and its marks are the means around their 10% and 90% points. Its count includes its share of the bonds, so a formally empty shell has one too.", "Energies are from the Fermi level, and states are counted down to −17 eV. A shell may have gaps between its marks, so its centre is a mean and needn't be a level. Weight in a distant band can pull a mark far out, and the centre too.", "Densities of states are of both spins, and are converged to about 5%, except beside narrow peaks and in dips. Those at the Fermi level are averaged over about 0.1 eV, so beside a steep edge they take in its tail.", "The rest of the states lies in shells that aren't named, such as most elements' outer s, or in no orbital, as between the atoms. Most metals' empty p shells aren't projected on, so their neighbours' counts and shares take in part of that weight.", "These states are calculated without spin–orbit coupling, which would split Hf 5d and Sb 5p."], "values": {"filled_shells": {"Hf 5d": {"electrons_per_atom": 3.0, "centre_eV": null, "lower_mark_eV": null, "upper_mark_eV": -0.5}, "C 2p": {"electrons_per_atom": 3.4, "centre_eV": -3.59, "lower_mark_eV": -5.4, "upper_mark_eV": -2.6}, "Sb 5s": {"electrons_per_atom": 1.5, "centre_eV": -10.11, "lower_mark_eV": -12.0, "upper_mark_eV": -6.1}, "Sb 5p": {"electrons_per_atom": 3.5, "centre_eV": -3.66, "lower_mark_eV": -6.7, "upper_mark_eV": -1.0}, "As 4s": {"electrons_per_atom": 1.5, "centre_eV": -11.23, "lower_mark_eV": -12.5, "upper_mark_eV": -8.4}, "As 4p": {"electrons_per_atom": 3.8, "centre_eV": -3.16, "lower_mark_eV": -5.5, "upper_mark_eV": -0.8}}, "states_at_the_fermi_level_per_eV_per_atom": 0.55, "mean_states_per_eV_per_atom_in_ranges_from_the_fermi_level": {"−1.5 to 0 eV": 0.36, "−0.3 to 0 eV": 0.47, "0 to 0.3 eV": 0.41, "0 to 1.5 eV": 0.31}, "shares_at_the_fermi_level_percent": {"Hf 5d": 57, "Sb 5p": 22, "As 4p": 8, "C 2p": 7, "Sb 5s": 1, "the rest": 4}, "states_at_the_fermi_level_per_eV_per_atom_of_its_element": {"Hf 5d": 0.63, "C 2p": 0.16, "Sb 5s": 0.05, "Sb 5p": 1.0, "As 4s": 0.014, "As 4p": 0.35}}, "structure": {"cell": {"a": 3.423, "c": 13.058}, "sites": [["Hf", "2g", 0, 0, 0.3574], ["Hf", "2h", "1/3", "2/3", 0.1714], ["C", "2i", "2/3", "1/3", 0.2631], ["Sb", "1a", 0, 0, 0], ["As", "1d", "1/3", "2/3", 0.5]], "relaxed_in": "r²SCAN", "starting_structure": "a calculated one from the Open Quantum Materials Database"}, "ground_state": {"method": "r²SCAN", "program": "our DFT code", "energy_above_hull_meV_per_atom": 38, "magnetic_order": "none"}, "notes_on_the_results": {"notes": ["Part of Hf 5d lies far down, among the s bands, which pull its lower mark down to −9.3 eV, and can pull its centre too, which comes out at −3.38 eV, so neither is given as a value.", "Within 1.5 eV of the Fermi level the density of states, per eV and atom and averaged over about 0.1 eV, is highest (0.56) at −0.05 eV. It stays above half of that from −1.03 to +0.28 eV. Within 1.5 eV of the Fermi level it is lowest (0.21) at −1.15 eV."]}, "run_times": {"this_property": ["Our DFT code, r²SCAN single point with density of states (8 atoms, 432 k-points, 2,420-point k-mesh for the density of states): 82 s on 4 vCPUs (AMD EPYC)."]}}